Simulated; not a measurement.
{"fragment": "(CH3)3CNH2", "formula": "C4H11N", "face": "Mo(110)", "about": "Part of a network of reactions for the thermal atomic layer deposition of Mo on itself. The slab was cut from the crystal at rev-vdW-DF2's lattice (a = 3.149 Å), and is 6.7 Å thick, with its lowest 50% of atoms held. In rev-vdW-DF2's tests of this slab with Cl, CO and an adatom, a finer k-mesh than the energies' moved an energy of adsorption by up to 0.03 eV (1.5%), a wider cell (where the site was the same) by 0.02 eV (0.8%), and more held layers by 0.02 eV (0.9%), where the percentages are of those energies' mean size. ", "method": "Plane-wave PAW DFT. rev-vdW-DF2 made the structures and vibrations, from starts that learned potentials proposed, and r²SCAN+rVV10, optB88-vdW and RPBE are single points on those structures. optB88-vdW is close kin to rev-vdW-DF2, so their agreement shows little, and RPBE has no dispersion, so it binds large fragments too weakly. A star marks what is adsorbed. Each fragment is alone in its cell on a clean face, where a film that grows is crowded and rough. Energies are electronic, with no zero-point energy unless they say so. The slab is Mo64, with its lowest 32 atoms held, in a cell of 1.12 nm² by 25 Å, with a dipole correction. Its k-mesh is 2×2 shifted for structures and 3×3 for energies, which are extrapolated from a Gaussian smearing of 0.2 eV. Each energy had a search for lower electronic states. rev-vdW-DF2's also tested for a magnet, and the other methods have spin only where it found one. Free molecules and solids were relaxed in rev-vdW-DF2 too, in cells and meshes of their own, and each method has one cutoff for them and the slab. Atoms count as bonded within 1.22 times the sum of their covalent radii plus 0.1 Å, and hollows of different stacking aren't told apart. Wavenumbers are with the slab held still, so by the reduced mass the stretch of a bond to one of its atoms is too low, by up to about half where that atom is much the lighter.", "search": "The learned potential PET-MAD relaxed 64 starts, which were made by docking it at random sites. It then tried 32 changes to the lowest. Another learned potential relaxed 96 more starts. DFT relaxed 5 of the proposed structures.", "known_errors": ["Against 9 binding energies of H, O and small molecules on Ru, Rh and Ir, derived from measurements, the mean absolute error was 0.33 eV (29% of the mean size) in rev-vdW-DF2, 0.49 (43%) in r²SCAN+rVV10, 0.33 (29%) in optB88-vdW and 0.29 (25%) in RPBE. In rev-vdW-DF2, all of them were too strong. RPBE's error is mostly that of NH₃ and two alkanes, which it binds too weakly or not at all. In rev-vdW-DF2, 7 differences between them of over 0.2 eV (0.61 on average) were 25% off, and 100% had the right sign. So rev-vdW-DF2 missed our pass mark (0.2 eV and 25%, with differences under 50% off and 85% right in sign). Trends between faces are barely tested. No measured case had a halogen, a precursor or a large ligand, or was on Mo or a compound.", "A random 75 early fragments were searched again, about three times as hard and from another seed. In rev-vdW-DF2 that found a state over 0.1 eV lower (3% of a mean formation energy) in 6 of them, by at most 0.8 eV. The larger ones among them had had about 50 to 65 starts on PET-MAD, where later ones have 112."], "adsorption_energy_eV": {"reaction": "(CH3)3CNH2(g) → (CH3)3CNH2*", "rev-vdW-DF2": -1.34, "r²SCAN+rVV10": -1.49, "optB88-vdW": -1.4, "RPBE": -0.36, "range": "1.13 eV, 98% of their mean size (0.15 eV without RPBE)", "signs": "agree"}, "formation_energy_eV": {"reaction": "4 CH4(g) + NH3(g) → (CH3)3CNH2* + 4 H2(g)", "rev-vdW-DF2": 1.26, "r²SCAN+rVV10": 1.44, "optB88-vdW": 1.2, "RPBE": 2.97, "range": "1.77 eV, 103% of their mean size (0.24 eV without RPBE)", "signs": "agree"}, "desorption": {"about": "Whole, by detailed balance with an ideal gas, assuming that every collision sticks with no barrier, on 15 sites a nm². It may react sooner. The adsorbate's atoms vibrate harmonically on a rigid slab, with imaginary modes and those under 50 cm⁻¹ raised to that, which understates the entropy of what is loosely bound.", "°C": [200, 300, 400], "rev-vdW-DF2_zero_point_change_on_adsorbing_eV": 0.02, "free_energy_of_adsorption_at_10_Pa_eV": {"rev-vdW-DF2": [-0.06, 0.19, 0.45], "r²SCAN+rVV10": [-0.21, 0.05, 0.3], "optB88-vdW": [-0.12, 0.13, 0.39]}, "log10_rate_constant_per_s": {"rev-vdW-DF2": [3.3, 5.6, 7.2], "r²SCAN+rVV10": [1.7, 4.3, 6.1], "optB88-vdW": [2.7, 5.1, 6.8], "range": [1.6, 1.3, 1.1]}, "unbound_at_this_structure_or_too_weakly_bound_for_a_rate_in": ["RPBE"]}, "in_rev-vdW-DF2": {"bonded": "N to 1 Mo", "bonds_to_the_slab_Å": {"N14–Mo(s)": [2.33]}, "own_bonds_Å": {"C1–C5": 1.53, "C5–C6": 1.52, "C5–C10": 1.52, "C5–N14": 1.51}, "bader_charge_e": 0.0, "bader_charges_e": {"C1": 0.02, "C5": 0.32, "C6": 0.01, "C10": 0.01, "N14": -1.02}, "work_function_eV": {"clean": 4.84, "with_it": 3.75}, "d_band_centre_of_the_bonded_atoms_when_clean_eV": -0.21, "largest_move_of_a_slab_atom_Å": 0.14, "wavenumbers_cm-1": "34 42 49 100 116 177 238 284 287 320 352 391 424 494 546 729 853 902 916 918 973 993 1066 1101 1165 1235 1298 1335 1340 1371 1396 1408 1415 1433 1445 1454 1548 2833 2838 2936 2968 2971 3002 3010 3012 3018 3272 3338", "structure_Å": "C1 0.00 0.00 4.90; H2 0.00 1.10 5.00; H3 -1.04 -0.35 4.99; H4 0.58 -0.42 5.73; C5 0.60 -0.43 3.55; C6 0.56 -1.95 3.42; H7 1.06 -2.27 2.48; H8 1.11 -2.42 4.24; H9 -0.47 -2.33 3.41; C10 2.03 0.09 3.42; H11 2.50 -0.26 2.49; H12 2.07 1.20 3.43; H13 2.65 -0.28 4.25; N14 -0.24 0.18 2.46; H15 -1.21 -0.12 2.60; H16 -0.25 1.20 2.60; Mo(s) -0.09 0.07 0.14"}, "run_times": ["a search for a fragment's poses with the learned potential PET-MAD (80 atoms): 191 s on 16 vCPUs (AMD EPYC).", "relaxations with a learned potential, and not DFT (80 atoms): 17 s on one shared H100.", "rev-vdW-DF2 relaxation of a slab, 6 runs (64 to 80 atoms): 29 to 229 s each on 16 vCPUs (AMD EPYC).", "rev-vdW-DF2 single point on a slab, with a search for lower electronic states, 3 runs (64 to 80 atoms): 20 to 305 s each on 16 vCPUs (AMD EPYC).", "r²SCAN+rVV10 single point on a slab, with a search for lower electronic states, 2 runs (64 to 80 atoms): 156 to 166 s each on 16 vCPUs (AMD EPYC).", "optB88-vdW single point on a slab, with a search for lower electronic states, 2 runs (64 to 80 atoms): 41 to 45 s each on 16 vCPUs (AMD EPYC).", "RPBE single point on a slab, with a search for lower electronic states, 2 runs (64 to 80 atoms): 45 to 50 s each on 16 vCPUs (AMD EPYC).", "rev-vdW-DF2 force constants of an adsorbate by finite differences in the DFT code, 3 runs (80 atoms): 388 to 512 s each on 16 vCPUs (AMD EPYC)."]}